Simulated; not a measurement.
{"material": "amorphous Ca₀.₆Be₀.₄O₁ on GaN", "family": "amorphous insulators on GaN and silicon carbide", "design": {"channel": "GaN", "host": "Ca", "guest": "Be", "share": 0.4, "nitrogen": 0}, "what": "band alignment of amorphous Ca₀.₆Be₀.₄O₁ on GaN(0001)", "method": "The line-up is the mean of 10 stacks in r²SCAN, and the insulator's edges are the median of 6 vibrating cells in dielectric-dependent PBE0. All were quenched with the learned potential PET-MAD. The channel's edges are HSE06's, with spin–orbit coupling. The code is our DFT code, but for the channel's lattice and spin–orbit shift and the permittivity, which are VASP's. The interfaces are abrupt, with no interlayer. A stack has a gap if r²SCAN gives it over 0.3 eV at its one k-point. The others are averaged in, and the barriers are unsound if they are the majority. The optical permittivity is from r²SCAN in VASP.", "check_against_measurements": {"summary": "Barriers for holes were compared with 18 photoemission values from three groups, mostly of simple oxides on GaN. A change of insulator within one group's values was 0.63 eV off, against 1.03 eV for predicting no change, but among the metal oxides alone it was hardly better than predicting no change. Barriers for electrons failed the same check (1.6 eV off, no better than no change), and oxynitrides, the interface's own dipole and the other properties are unchecked.", "properties": {"barrier for holes": {"bar": "missed, with an error in a change of 0.63 eV, where 0.5 was allowed and predicting no change gives 1.03", "least_change_taken_as_resolved": "0.65 eV"}}, "failed": {"barrier for electrons": "an error in a change of 1.63 eV, against a bar of 0.50 and 1.60 for predicting no change"}}, "known_limit": "Against 12 measured cases on GaN and SiC, ten of this method's conduction edges were within about 0.8 eV, as often high as low. MgO's was about 3 eV too low, and that of an oxide of Al and Ti 1.5 eV too high. So a change in the barrier for electrons between insulators was no better than predicting none.", "caveats": ["By our own rule, a cell is partly crystallised if its cations' strongest Bragg peak is over half a perfect crystal's. Glassy ones have 0.15 to 0.4 of it, and some lie between.", "The hybrid's gaps of these glasses can miss those of real films by about 2 eV either way. Silica's is 9.9 eV against a measured 8.9 (Afanas'ev and Stesmans, 2000), and MgO's barriers on GaN are 2.3 eV for holes and 0.1 for electrons, against a measured 1.2 and 2.8 (Supardan and colleagues, 2019)."], "percent_of_stacks_with_a_gap": 100.0, "channel_gap_ev": 3.154, "values": {"electron_barrier_ev": 1.358, "hole_barrier_ev": 1.244, "insulator_gap_ev": 5.756, "density_g_cm3": 2.726, "optical_permittivity": 3.006}, "standard_errors_of_sampling": {"electron_barrier_ev": 0.17, "hole_barrier_ev": 0.164, "insulator_gap_ev": 0.087, "density_g_cm3": 0.039, "optical_permittivity": 0.032}, "partly_crystallised_but_counted_with_the_rest": {"stacks": "0 of 10", "cells_of_the_glass": "0 of 6"}, "definitions": "The barrier for holes is the channel's valence edge less the insulator's, and that for electrons is the insulator's conduction edge less the channel's. By our own rule, the glass's valence edge passes over one filled level for every 20 anions, which in oxides usually puts it 0.2 to 0.7 eV under the highest, and with nitrogen can put it further. Its conduction edge passes over up to as many empty levels that are spread over fewer than ten atoms.", "run_times": ["r²SCAN and HSE06 on the channel's crystal in our DFT code (4 atoms): 11 s on 16 vCPUs (Intel Xeon).", "melt, quench and vibrations of the glass with PET-MAD, 6 runs (126 atoms): 2,873 to 4,434 s each on 4 vCPUs (AMD EPYC).", "r²SCAN relaxation of the glass in our DFT code, 6 runs (126 atoms): 297 to 685 s each on 16 vCPUs (Intel Xeon).", "levels of the glass in our DFT code, once with HSE06 and twice with dielectric-dependent PBE0, 6 runs (126 atoms): 255 to 727 s each on 16 vCPUs (Intel Xeon).", "melt and quench of the insulator on the channel with PET-MAD, 10 runs (307 atoms): 1,385 to 1,849 s each on 16 vCPUs (AMD EPYC).", "r²SCAN relaxation of the stack in our DFT code, 10 runs (397 atoms): 502 to 1,401 s each on 16 vCPUs (Intel Xeon)."]}